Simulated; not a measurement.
{"formula": "Y4Te3Se", "space_group": "R-3m", "property": "band gap", "method": {"name": "HSE06, without phonons or spin–orbit coupling, but for the values that name the coupling", "program": "dft", "known_error": "In our tests HSE06 closed several narrow gaps, of up to 0.3 eV, and an optical one of 0.75 eV. A zero can also be false where the real crystal has a lower symmetry."}, "notes": ["The calculation keeps the crystal's symmetry, so it could miss a gap that needs orbitals or charges to order, or atoms to pair."], "values": {"band_gap_eV": 0.0, "band_gap_with_spin_orbit_eV": 0.0}, "structure": {"cell": {"a": 4.261, "c": 42.146}, "sites": [["Y", "6c", 0, 0, 0.1321], ["Y", "6c", 0, 0, 0.3746], ["Te", "3a", 0, 0, 0], ["Te", "6c", 0, 0, 0.2471], ["Se", "3b", 0, 0, 0.5]], "relaxed_in": "r²SCAN+rVV10", "starting_structure": "a calculated one from the Alexandria database"}, "ground_state": {"method": "r²SCAN+rVV10", "program": "dft", "energy_above_hull_meV_per_atom": 45, "band_gap_eV": 0.0, "band_gap_with_spin_orbit_eV": 0.0, "magnetic_order": "none"}, "notes_on_the_results": {"notes": ["When HSE06 is made self-consistent with spin–orbit coupling, there is still no gap."]}, "run_times": {"this_property": ["HSE06 single point with band energies (8 atoms, 100 k-points, bands at 9 k-points): 43 s on 16 vCPUs (Intel Xeon).", "r²SCAN+SOC single point with band energies (8 atoms, 128 k-points, with a search for the band edges over many further k-points): 45 s on 16 vCPUs (Intel Xeon).", "HSE06+SOC single point with band energies (8 atoms, 100 k-points, bands at 2 k-points): 4.2 min on 32 vCPUs (Intel Xeon).", "r²SCAN single point, 2 runs (8 atoms): 6 s (49 k-points) and 14 s (432 k-points) on 4 vCPUs (Intel Xeon).", "r²SCAN single point with band energies (8 atoms, 256 k-points, bands at 111 k-points): 11 s on 16 vCPUs (Intel Xeon).", "Together these used 2.7 vCPU-hours."]}}